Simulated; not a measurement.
{"title": "Diffusion of Ru through TiN, by N vacancies", "series": ["Guests in TiN, on the N site", "Ru in conducting nitrides, on a non-metal's site"], "method": "Plane-wave PAW DFT in our DFT code, in a neutral periodic cell of the ideal crystal, of fixed size, at 0 K, with no zero-point energy or spin–orbit coupling. The learned potential PET-OMat-S 1.0 proposed starting structures, and gives none of the values. r²SCAN relaxed them with quicker settings: a 2×2×2 k-mesh, a smearing of 0.2 eV, coarser grids, larger cores for a host's late metals, and plane waves that fade out around 390 eV. r²SCAN's energies are single points at those structures, on a 6×6×6 mesh (interpolated from a coarser one) with that cutoff at 510 eV and a search for lower electronic and magnetic states, and are extrapolated from a smearing of 0.1 eV to none. PBEsol, RPBE and optB86b-vdW gave single points on the coarse mesh, with spin only where r²SCAN has moments and with those structures stretched to each one's own lattice, and take r²SCAN's correction for the mesh. HSE06 did likewise at r²SCAN's lattice, for r²SCAN's lowest form and highest saddle alone, though a hybrid on so coarse a mesh is unreliable in a conductor.", "search": "The potential found 4 forms and tried 54 paths between them. r²SCAN then made 6 relaxations, screened the saddles that could matter by single points, and made 4 climbing-image elastic bands, from bent starts. No saddle's vibrations were calculated. The search allows one vacancy, within 5.4 Å of the guest, and at most one host atom on a wrong site, so it leaves out clusters of vacancies. This is diffusion through the perfect lattice, while in a real film grain boundaries are often much faster.", "definitions": "The migration barrier is the highest saddle of the lowest path found on which the guest can travel without end, over the defect's lowest form. The pair has to travel as a whole, so the vacancy must also get round the guest, or leave it and come back. A binding energy is positive where the two attract. The activation energies are the highest saddle over the lone guest on its site, with and without the cost of making the vacancy, and hold at low temperature while few guests are paired. But where a vacancy costs less than the binding energy, most guests on these sites are paired in equilibrium, so the one with equilibrium vacancies counts from the pair, and equals the migration barrier. Clusters aren't allowed for. A guest that prefers another sort of site has to pay that difference too. A removed host atom goes to a reservoir at either of two limits. Each is where the host meets that pure element (hexagonal close-packed Ti; N₂ gas) or, if that comes first, where the other element's vacancies cost nothing. Each method has its own limits, which are named as in r²SCAN. These are outer bounds, which ignore antisites, the host's other compounds and any that the guest would form. A relaxation volume is by how much the defect would swell a free crystal, and directions are on the conventional cell's three axes.", "known_errors": "Against measurements, the main method's activation energies with equilibrium vacancies, taken at a pure element's chemical potential or midway between the two and not at these records' narrower limits, were 51% off on average (2.25 eV, and at worst 101% too high, for Mo in MoSi₂) for 10 cases in TiC, ZrC, NbC, NiAl, MoSi₂, TiSi₂, CoSi₂ and TiN, and 9 were too high. That misses our mark for the values. The other functionals erred alike. The cell's size and the search's limits explain a part. The rest, which wasn't tested, is probably that real samples are off stoichiometry, and diffuse by clusters of defects or along boundaries. So diffusion in a real film may be many decades faster. The barrier wasn't checked apart from the other terms. In tests, a final mesh 1.6 times as dense moved 9 barriers by 0.01 eV on average (0.4% of their size, and 0.03 eV at most), and 21 vacancies' formation energies by 0.03 eV on average (1.4% of their size, and 0.13 eV at most). Cells of twice the size moved 14 barriers by 0.09 eV on average (3.0% of their size, and 0.39 eV at most), and 12 vacancies' formation energies by 0.07 eV on average (2.3% of their size, and 0.29 eV at most). VASP in our DFT code's place moved 7 barriers by 0.01 eV on average (0.3% of their size, and 0.02 eV at most), and 4 vacancies' formation energies by 0.01 eV on average (0.3% of their size, and 0.02 eV at most). The search can miss a lower path or form. Of 53 routes that a test searched again, twice as hard and with other potentials, 4 ended with a saddle or a resting form over 0.1 eV lower, and 2 with one that much higher, by up to 23% of the barrier. Binding energies are less sure in proportion. The denser mesh moved 7 of them by 0.03 eV on average (9% of their size, and 0.06 eV at most), and the larger cells moved 10 by 0.04 eV (10%, and 0.14 eV at most).", "host": {"name": "TiN", "structure": "rock salt", "space_group": "Fm-3m (225)", "r²SCAN lattice constants, Å": [4.232, 4.232, 4.232], "r²SCAN bulk modulus, GPa": 296, "supercell": "128 sites, at least 11.97 Å from their images", "formation energy, eV per atom": {"r²SCAN": -1.95, "PBEsol": -1.93, "RPBE": -1.52, "optB86b-vdW": -1.94}, "r²SCAN mean Bader charges, e": {"Ti": 1.83, "N": -1.83}, "r²SCAN chemical potentials, in eV from the pure elements'": {"Ti-rich (where N vacancies cost nothing)": {"Ti": -0.89, "N": -3.01}, "N-rich (where Ti vacancies cost nothing)": {"Ti": -3.11, "N": -0.8}}}, "values": {"migration barrier, eV": {"r²SCAN": 2.84, "PBEsol": 2.72, "RPBE": 2.4, "optB86b-vdW": 2.77, "HSE06": 2.51}, "vacancy's formation energy, eV": {"against pure N": {"r²SCAN": 3.01, "PBEsol": 2.77, "RPBE": 2.05, "optB86b-vdW": 2.93}, "Ti-rich (where N vacancies cost nothing)": {"r²SCAN": 0.0, "PBEsol": 0.0, "RPBE": 0.0, "optB86b-vdW": 0.0}, "N-rich (where Ti vacancies cost nothing)": {"r²SCAN": 2.22, "PBEsol": 2.54, "RPBE": 1.76, "optB86b-vdW": 2.52}}, "activation energy with equilibrium vacancies, eV": {"Ti-rich (where N vacancies cost nothing)": {"r²SCAN": 2.84, "PBEsol": 2.72, "RPBE": 2.4, "optB86b-vdW": 2.77}, "N-rich (where Ti vacancies cost nothing)": {"r²SCAN": 4.96, "PBEsol": 5.21, "RPBE": 4.09, "optB86b-vdW": 5.23}}, "binding energy of the lowest pair, eV": {"r²SCAN": 0.09, "PBEsol": 0.05, "RPBE": 0.07, "optB86b-vdW": 0.05}, "activation energy at a fixed concentration of vacancies, eV": {"r²SCAN": 2.75, "PBEsol": 2.67, "RPBE": 2.32, "optB86b-vdW": 2.72}, "r²SCAN binding energy of a pair 5.18 Å apart, eV": 0.04, "the path's highest hop that moves the guest": {"in which": "the guest moves 2.22 Å", "its top over the lowest pair, eV": {"r²SCAN": 0.51, "PBEsol": 0.52, "RPBE": 0.41, "optB86b-vdW": 0.58}}, "directions": "That barrier is for travel in all three dimensions.", "agreement": "r²SCAN, PBEsol, RPBE and optB86b-vdW put the migration barrier from 2.40 to 2.84 eV, a spread of 15% of r²SCAN's value."}, "rates": {"about": "Each is log₁₀ of a rate in s⁻¹, as ν exp(−E/kT) with that functional's energy. ν is 10 THz, the frequency in a sine-shaped well of the limiting hop's r²SCAN height, length and mass. That leaves out the entropy and the number of equivalent hops, which can add two or more decades, and an error of 0.1 eV is 0.75 decades at 400 °C.", "one pair's passages over the highest saddle": {"100 °C": {"r²SCAN": -25.4, "PBEsol": -23.7, "RPBE": -19.3, "optB86b-vdW": -24.4}, "400 °C": {"r²SCAN": -8.3, "PBEsol": -7.3, "RPBE": -4.9, "optB86b-vdW": -7.7}, "800 °C": {"r²SCAN": -0.3, "PBEsol": 0.3, "RPBE": 1.8, "optB86b-vdW": 0.0}}}, "the lowest form, in r²SCAN": {"form": "The guest is on a site of N, 0.19 Å from its centre. Empty site: N (2.8 Å from the guest).", "guest's nearest atoms' distances, Å": {"Ti": [2.25, 2.25, 2.28, 2.29, 2.39, 2.39]}, "guest's Bader charge, e": -1.43, "guest's Bader volume, Å³": 18.2, "guest's moment, μB": 0.0, "relaxation volume, Å³": 13.7, "atoms around the guest (x y z from it, Å)": "Ti 0.00 2.23 -0.25; Ti 0.00 -0.25 2.23; Ti -2.27 -0.15 -0.15; Ti 2.28 -0.16 -0.16; Ti 0.00 -0.15 -2.39; Ti 0.00 -2.39 -0.15; N 2.13 2.02 -0.14; N 2.13 -0.14 2.02; N -2.13 2.02 -0.14; N -2.13 -0.14 2.02; N 0.00 2.03 -2.29; N 0.00 -2.29 2.03; N -2.14 -0.13 -2.28; N -2.14 -2.28 -0.13; N 2.14 -0.13 -2.28; N 2.14 -2.28 -0.13; N 0.00 -2.26 -2.26"}, "the highest saddle, in r²SCAN": {"on a hop in which": "an atom of N moves 3.01 Å", "that atom's nearest atoms' distances, Å": {"Ti": [1.87, 1.92, 2.05, 2.3], "Ru": [2.05]}, "guest's nearest atoms' distances, Å": {"N": [2.05, 2.44], "Ti": [2.18, 2.2, 2.25]}, "guest's Bader charge, e": -1.14, "guest's Bader volume, Å³": 18.7, "guest's moment, μB": 0.0, "relaxation volume, Å³": 20.1, "atoms around the guest (x y z from it, Å)": "N 0.31 0.66 1.92; Ti -0.59 1.90 -0.90; Ti 1.92 -0.62 -0.87; Ti -0.84 -0.87 1.89; N 1.67 1.64 -0.69; Ti -2.60 -0.49 -0.64; Ti -0.46 -2.63 -0.64; Ti 1.76 1.72 1.40; Ti -0.47 -0.51 -2.81; N -2.59 1.66 -0.65; N -2.71 -0.52 1.53; N -0.49 -2.75 1.53; N 1.68 -2.63 -0.65; N -0.47 1.65 -2.84; N 1.68 -0.50 -2.83; Ti -2.65 1.62 1.46; Ti 1.66 -2.68 1.47"}, "path": {"about": "Energies here are r²SCAN's with the quicker settings, over form A, which is the lowest with the final ones. These hops can be repeated without end, and each round advances the guest by 1.5 Å along [1 1 0] on average.", "forms": {"A": {"energy, eV": 0.0, "form": "The guest is on a site of N, 0.19 Å from its centre. Empty site: N (2.8 Å from the guest)."}, "B": {"energy, eV": 0.07, "form": "The guest is on a site of N, 0.69 Å from its centre. Empty site: N (2.4 Å from the guest)."}}, "hops": [{"from": "A", "to": "B", "in which": "the guest moves 2.22 Å", "top, eV": 0.48}, {"from": "B", "to": "B", "in which": "an atom of N moves 3.01 Å", "top, eV": 2.9}, {"from": "B", "to": "A", "in which": "the guest moves 0.53 Å", "top, eV": 0.05}]}, "run_times": ["r²SCAN relaxation of the perfect supercell, in our DFT code (128 atoms): 56 s on 16 vCPUs (AMD EPYC).", "r²SCAN single points at the full cutoff, on the fine mesh with a search for lower electronic states, and on the coarse mesh, in our DFT code, 7 runs (127 to 128 atoms): 344 to 936 s each on 32 vCPUs (AMD EPYC, Intel Xeon).", "single points in PBEsol, RPBE, optB86b-vdW, in our DFT code, 4 runs (127 to 128 atoms): 116 to 772 s each on 8 vCPUs (AMD EPYC).", "relaxations of a reference crystal or molecule in each functional, in our DFT code, 8 runs (2 atoms): 6 to 17 s each on 8 vCPUs (AMD EPYC).", "a search for forms and paths with the learned potential PET-OMat-S 1.0, which only proposes structures (127 atoms): 750 s on 8 vCPUs (AMD EPYC).", "a stretch of the search for the lowest path, which is many r²SCAN relaxations and elastic bands, in our DFT code (127 atoms): 2,246 s on 16 vCPUs (AMD EPYC).", "single points in HSE06, in our DFT code (127 atoms): 50 s on one H200.", "a search for single sites' forms with the learned potential PET-OMat-S 1.0, which only proposes structures, 2 runs (127 to 128 atoms): 108 to 340 s each on 4 vCPUs (AMD EPYC).", "r²SCAN relaxations of one site, in our DFT code, 2 runs (127 to 128 atoms): 56 to 208 s each on 8 vCPUs (AMD EPYC)."]}